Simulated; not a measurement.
{"formula": "Ti(SO4)2", "space_group": "R3", "property": "effective masses", "method": {"name": "r²SCAN without spin–orbit coupling or phonons, as the bare bands' conductivity masses, averaged over each edge's carriers at 300 K", "program": "The DFT code and BoltzTraP2 26.3.1"}, "notes": ["A carrier's mass is the harmonic mean over directions.", "The distance to the next band is the least at one k-point, among the states within 0.1 eV of the edge.", "A density-of-states mass gives the effective density of states at 300 K, and can lie under the conductivity mass where a band isn't parabolic.", "Coordinates of k are in the reciprocal axes of the conventional cell.", "The remaining notes are on the crystal's structure and ground state.", "The gap in r²SCAN is typically 20 to 30% too narrow, by our tests."], "caution": "Some of these results are doubtful; see the notes after them.", "values": {"electron_mass_mₑ": 15, "electron_masses_by_direction_mₑ": {"in the ab plane": 16, "along c": 13}, "electron_density_of_states_mass_mₑ": 17, "effective_density_of_conduction_states_at_300_K_per_cm3": 1.7e+21, "conduction_bottom_at": "zone-boundary point k = (0, 0.5, 1)", "distance_to_the_next_conduction_band_eV": 0.0, "hole_mass_mₑ": 18, "hole_masses_by_direction_mₑ": {"in the ab plane": 36, "along c": 8.9}, "hole_density_of_states_mass_mₑ": 16, "effective_density_of_valence_states_at_300_K_per_cm3": 1.6e+21, "valence_top_at": "near k = (0, 0, 0.37)", "distance_to_the_next_valence_band_eV": 0.0}, "structure": {"cell": {"a": 8.34, "c": 22.113}, "sites": [["Ti", "3a", 0, 0, 0], ["Ti", "3a", 0, 0, 0.2105], ["Ti", "3a", 0, 0, 0.4967], ["S", "9b", 0.0109, 0.2835, 0.1045], ["S", "9b", 0.0491, 0.6706, 0.272], ["O", "9b", 0.0066, 0.1866, 0.4425], ["O", "9b", 0.0214, 0.8193, 0.5482], ["O", "9b", 0.052, 0.2055, 0.1595], ["O", "9b", 0.0753, 0.2178, 0.0513], ["O", "9b", 0.082, 0.5091, 0.4341], ["O", "9b", 0.1571, 0.7031, 0.9234], ["O", "9b", 0.1773, 0.7477, 0.3201], ["O", "9b", 0.1847, 0.7375, 0.6179]], "relaxed_in": "r²SCAN", "starting_structure": "a calculated one from the Materials Project"}, "ground_state": {"method": "r²SCAN", "program": "dft", "energy_above_hull_meV_per_atom": 13, "magnetic_order": "none"}, "notes_on_the_results": {"notes": ["The remaining notes are on the crystal's structure and ground state.", "The crystal lies 13 meV per atom above another structure of this formula, one from our own calculations in space group P-3."], "on_the_method": {"known_error": "We have no test on bands as narrow as its electrons' and holes', whose masses depend strongly on the functional, and whose real carriers often hop as small polarons."}}, "run_times": {"this_property": ["r²SCAN single point with band energies, 5 runs (33 atoms, 25 k-points): from 14 s (bands at 23 k-points) to 1.8 min (bands at 320 k-points) on 16 vCPUs (AMD EPYC), summing to 4.8 min.", "r²SCAN single point with band energies (33 atoms, 25 k-points, bands at 1 k-point): 16 s on 4 vCPUs (AMD EPYC).", "BoltzTraP2, band interpolation and Boltzmann transport (33 atoms, 15 bands, 192 irreducible k-points): 6 s on 4 vCPUs (Intel Xeon).", "Together these used 78 vCPU-minutes."]}}